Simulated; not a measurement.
{"formula": "C4H12BrP", "space_group": "P6_3mc", "property": "effective masses", "method": {"name": "r²SCAN+rVV10 without spin–orbit coupling or phonons, as the bare bands' conductivity masses, averaged over each edge's carriers at 300 K", "program": "The DFT code and BoltzTraP2 26.3.1"}, "notes": ["A carrier's mass is the harmonic mean over directions.", "The distance to the next band is the least at one k-point, among the states within 0.1 eV of the edge.", "Spin–orbit coupling splits a degenerate valence top, and can make the holes' density-of-states mass lighter.", "The remaining notes are on the crystal's structure and ground state.", "In a crystal of molecules, the gap in r²SCAN+rVV10 was typically 35 to 45% narrower than by G₀W₀ in our tests."], "caution": "Some of these results are doubtful; see the notes after them.", "values": {"electron_mass_mₑ": 0.56, "electron_masses_by_direction_mₑ": {"in the ab plane": 0.54, "along c": 0.6}, "electron_density_of_states_mass_mₑ": 0.55, "effective_density_of_conduction_states_at_300_K_per_cm3": 1e+19, "conduction_bottom_at": "Γ", "distance_to_the_next_conduction_band_eV": 0.58, "hole_mass_mₑ": 21, "hole_masses_by_direction_mₑ": {"in the ab plane": 44, "along c": 10}, "hole_density_of_states_mass_mₑ": 26, "effective_density_of_valence_states_at_300_K_per_cm3": 3.3e+21, "valence_top_at": "K", "distance_to_the_next_valence_band_eV": 0.0}, "structure": {"cell": {"a": 6.968, "c": 9.655}, "sites": [["C", "2b", "1/3", "2/3", 0], ["C", "6c", 0.1935, 0.8065, 0.2454], ["H", "6c", 0.1944, 0.8056, 0.3586], ["H", "6c", 0.4187, 0.5813, 0.9628], ["H", "12d", 0.0238, 0.3065, 0.2062], ["P", "2b", "1/3", "2/3", 0.1854], ["Br", "2b", "1/3", "2/3", 0.5936]], "relaxed_in": "r²SCAN+rVV10", "starting_structure": "a measured one from the Crystallography Open Database"}, "ground_state": {"method": "r²SCAN+rVV10", "program": "dft", "energy_above_hull_meV_per_atom": 0, "magnetic_order": "none"}, "notes_on_the_results": {"notes": ["Two bands meet at the valence top, to within 5 meV.", "The remaining notes are on the crystal's structure and ground state.", "Its volume ends 5% smaller than in the measured structure from which it began. The calculation leaves out thermal and zero-point expansion."], "on_the_method": {"known_error": "We have no test on crystals of molecules or on bands as narrow as its holes', whose masses depend strongly on the functional, and whose real carriers often hop as small polarons."}}, "run_times": {"this_property": ["r²SCAN+rVV10 single point with band energies, 5 runs (36 atoms, 48 k-points): from 10 s (bands at 21 k-points) to 31 s (bands at 320 k-points) on 16 vCPUs (AMD EPYC), summing to 93 s.", "BoltzTraP2, band interpolation and Boltzmann transport (36 atoms, 8 bands, 72 irreducible k-points): 3 s on 4 vCPUs (AMD EPYC).", "Together these used 25 vCPU-minutes."]}}